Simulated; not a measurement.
{"formula": "NbNi6Te2", "space_group": "I4mm", "property": "optical response and colour of a metal", "method": {"name": "r²SCAN", "program": "dft", "known_error": "In our tests on 21 metals, its reflectance near 633 nm missed the measured one by 4 percentage points in the median, but by 19 to 28 in copper, TiN and AuAl₂, and in an earlier test by 38 in VN."}, "notes": ["The spectrum is that of independent particles, without local fields or spin–orbit coupling. The free electrons' damping isn't calculated, but taken as 0.1 eV. The transitions between bands are smeared by 0.1 eV, and their lifetimes, which would smooth peaks and dips, are left out.", "A reflectance is a flat surface's at normal incidence, and the colour is that of its mirror reflection in daylight. They and ε are means over polarisations. The film is free-standing and has that mean ε, and the sunlight is AM1.5G. The sphere is far smaller than the wavelength, and a value for a range is a mean over photon energy.", "The lowest plasmon is taken as the first energy at which ε₁ rises through zero with an ε₂ under 2, or under 5 if that zero is sharp. The strongest peak of energy loss can lie far higher. Over 8 eV ε₁ often grazes zero, so the plasmon can be many eV wide, and another zero could have counted. Its energy hasn't been tested against measurement."], "values": {"unscreened_plasma_energy_of_free_electrons_eV": 3.01, "least_unscreened_plasma_energy_over_polarisations_eV": 2.01, "polarisation_of_plasmon_and_onset": "across c", "lowest_plasmon_eV": 16.83, "interband_onset_eV": null, "reflectance_percent": {"450 nm": 54, "550 nm": 56, "633 nm": 59, "650 nm": 58}, "permittivity_at_633_nm": {"ε1": -0.47, "ε2": 28}, "interband_ε2": {"0.5 eV": 54, "0.75 eV": 50, "1 eV": 46, "1.25 eV": 34, "1.5 eV": 32, "2 eV": 27, "3 eV": 16, "5 eV": 7.2}, "plasmonic_quality_−ε1/ε2_at_633_nm": 0.02, "colour_CIELAB": {"L*": 80, "a*": 2, "b*": 3, "C*": 3}, "sunlight_absorbed_by_an_opaque_piece_percent": 41, "daylight_through_a_10_nm_film_percent": 20, "width_of_hyperbolic_range_eV": 0.0, "absorption_of_a_small_sphere_in_water_um2_per_um3": {"400 to 700 nm": 13, "700 to 1350 nm": 4.2}, "mean_interband_ε2_from_800_to_2500_nm": 42}, "structure": {"cell": {"a": 3.704, "c": 19.441}, "sites": [["Nb", "2a", 0, 0, 0], ["Ni", "2a", 0, 0, 0.19], ["Ni", "2a", 0, 0, 0.4991], ["Ni", "4b", 0, 0.5, 0.0898], ["Ni", "4b", 0, 0.5, 0.4082], ["Te", "2a", 0, 0, 0.3209], ["Te", "2a", 0, 0, 0.6849]], "relaxed_in": "r²SCAN", "starting_structure": "a calculated one, made by putting other elements into a structure from the Materials Project or the Crystallography Open Database and relaxing it with the learned potential PET-OMat"}, "ground_state": {"method": "r²SCAN", "program": "dft", "energy_above_hull_meV_per_atom": 53, "magnetic_order": "none"}, "notes_on_the_results": {"notes": ["The free electrons' plasma energy is 3.01 eV (3.4 across c and 2.0 along c). The plasmon is given for light polarised across c, where the crystal conducts best. That polarisation's ε₁ first rises through zero at 0.60 eV, but with an ε₂ of 60 that is too damped to count as a plasmon. The lowest zero that is sharp, or has little loss, is the plasmon at 16.83 eV.", "For light polarised across c, the ε₂ of the transitions between bands is already over 1 at 0.3 eV, the lowest energy that is looked at, so no onset is given. A clear window, in which it stays under 1 just above the plasmon, is looked for only where the plasmon lies under 5 eV.", "At 633 nm, by axis, ε is −4.1 + 29i across c and 6.9 + 25i along c. Depending on the polarisation, it reflects 62% across c and 54% along c, a contrast of 8 points.", "The absorption of a small sphere of it in water has no strong, clear peak between 0.5 and 5 eV, but rises to 76 μm² per μm³ by 5 eV. The sphere's plasmon needs ε₁ near −3.5 and a small ε₂.", "From 1.86 eV to 2.71 eV, ε₁ is negative for one polarisation and positive for another, and that is the widest of several such stretches. But to count as hyperbolic it has to be larger in size than ε₂ in both, and no such range is 0.05 eV wide. Within that stretch it comes nearest at 2.03 eV, where ε is −5.8 + 26i across c and 5.5 + 25i along c."]}, "run_times": {"this_property": ["r²SCAN single point with independent-particle optics (9 atoms, 576 k-points, 155 bands, k·p interpolation between the k-points): 2.4 min on 4 vCPUs (AMD EPYC)."]}}